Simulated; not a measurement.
{"formula": "BaCN2", "space_group": "R-3c", "property": "point defect", "of": {"defect": "N vacancy"}, "method": {"name": "HSE06 supercell at one k-point, with the atoms held where r²SCAN left them after a search in PBEsol, and corrected for its size", "program": "VASP 6.6.1, with our DFT code for the band gap and the permittivities, and pydefect 0.10.1 for the correction", "known_error": "Seven anion vacancies' levels were 0.5 eV from measured ones on average."}, "notes": ["The remaining notes are on the crystal's structure and ground state.", "A real form can lie above another if it is made at high pressure or temperature. DFT can also misrank two forms, as r²SCAN puts rutile above anatase, and hcp Co above bcc.", "The gap in r²SCAN is typically 20 to 30% too narrow, by our tests."], "caution": "Some of these results are doubtful; see the notes after them.", "values": {"host_band_gap_eV": 3.28, "stable_charges": [1, 0], "further_charges_may_be_stable": true, "transition_levels": [{"charges": "+1/0", "above_valence_band_eV": null, "below_conduction_band_eV": null}]}, "structure": {"cell": {"a": 14.879, "c": 7.522}, "sites": [["Ba", "18e", 0.2084, 0, 0.25], ["C", "18e", 0.783, 0, 0.25], ["N", "36f", 0.0465, 0.2392, 0.8931]], "relaxed_in": "r²SCAN", "starting_structure": "a calculated one from the Materials Project"}, "ground_state": {"method": "r²SCAN", "program": "our DFT code", "energy_above_hull_meV_per_atom": 53, "magnetic_order": "none"}, "notes_on_the_results": {"notes": ["By its imaginary polar vibration the perfect crystal would distort at 0 K, and these numbers are for the undistorted form.", "Charges from +3 to +1 were calculated, in a supercell of 48 atoms whose images lie 9.9 Å apart. There, at one mean-value k-point, away from Γ, VASP relaxed four defect structures with PBEsol, and then, with r²SCAN, the best at each charge that the defect held. A relaxation stops, often at its first step in the second functional, once it is predicted to gain under 4 meV more in the first or 8 meV in the second, and that gain is counted. One that runs out of steps may have up to 50 meV left. The size correction (after Kumagai and Oba) uses a static permittivity taken as 8.3 to 11.0 by axis. In our DFT code's perturbation theory with r²SCAN a polar vibration is imaginary, at 33i cm⁻¹, so the crystal has no static permittivity of its own, and that vibration is taken as real and very soft.", "VASP then ran HSE06 on two of the defect's structures and on the perfect cell, with the atoms held. Those are the states that were stable in r²SCAN or might become so, and the hybrid hasn't tested any other charge. The valence-band top is the perfect cell's highest level, moved by r²SCAN's step from its k-point to the true top, and the gap of 3.3 eV is HSE06's by our DFT code.", "As the Fermi level rises through the gap, the defect's charge goes from +1 to 0. (+1/0) isn't settled: at a charge of 0, the study in r²SCAN, with self-interaction taken out, traps its electron, and the hybrid binds it less than that study does, and by under 0.6 eV if at all, on a structure from that study. It isn't known whether the defect can turn negative.", "Counting from the valence-band top, the study from r²SCAN's energies, in the same gap, has (+1/0) at 2.69 eV. That study's energy at a charge of 0 isn't plain r²SCAN's, whose self-interaction tends to spread a carrier. The trapped electron's energy is taken from its orbital, as calculated in the same structure without that carrier. Not all of that study's levels are settled.", "At a charge of +1, its nearest C (at first 1.23 Å away) moves about 0.5 Å inwards.", "With self-interaction taken out, the study in r²SCAN traps an electron 0.59 eV from the conduction-band bottom, at a charge of 0. Methods can differ by half an eV or more on such a carrier, even on one structure.", "These further numbers aren't settled. A state at a charge of 0 isn't counted, since a carrier is bound less than in r²SCAN with its self-interaction taken out. If it is counted, then by HSE06's own states, at +1 and 0, (+1/0) lies 0.09 eV below the conduction-band bottom.", "No starting structure put a second electron into the first one's distortion, so a state with two may lie lower than any here, which would deepen its level or add one.", "HSE06 often makes so wide a gap too narrow, by a few tenths of an eV or, in the widest, by over 2 eV, so levels may lie further from one edge or both than is given, and one just inside the true gap may be missed.", "The remaining notes are on the crystal's structure and ground state.", "The crystal lies 53 meV per atom above another structure of this formula, one from our own calculations in space group I4/mcm."]}, "run_times": {"this_property": ["Our DFT code, r²SCAN single point (24 atoms, 3×3×3 k-mesh): 10 s on 4 vCPUs (Intel Xeon 6975P-C).", "Our DFT code, HSE06 single point with band energies (24 atoms, 3×3×3 k-mesh, bands at 2 k-points): 2.2 min on 16 vCPUs (AMD EPYC).", "Our DFT code, r²SCAN single point with band energies (24 atoms, 54 k-points, bands at 4 k-points): 20 s on 4 vCPUs (AMD EPYC).", "Our DFT code, r²SCAN DFPT Γ-point phonons, permittivity and Born charges with their ground state (24 atoms, 32 k-points, further k-points of its own for the field's response): 89 s on 16 vCPUs (AMD EPYC).", "pydefect, finite-size charge corrections, 10 runs: 2 to 4 s each on 4 vCPUs (AMD EPYC), summing to 27 s.", "Its runs, timed or not, include those on the perfect crystal, and the semilocal search for the defect's structures."]}}